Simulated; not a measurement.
{"formula": "Sc2GaSn3", "space_group": "I4_1/amd", "property": "relaxed structure and formation energy", "method": {"name": "r²SCAN", "program": "dft", "known_error": "On alloys and other crystals with few anions or none in our tests, it missed measured formation enthalpies by 0.05 eV per atom and volumes by 1.5% on average. Its competing phases and elements may have used any of our builds. Put on one zero, their energies agreed within 0.13 meV per atom in nine of ten, but about one magnetic run in fifty ended in another state."}, "notes": ["A learned potential took the relaxation's first steps, and DFT finished it. No distortion of lower symmetry was looked for, except any that an order of spins or orbitals brings, so the crystal may be unstable against one.", "The values with spin–orbit coupling rest on a further run, with no atom moved. All the others leave it out.", "The hull is built from a list of measured and predicted phases of these elements, in the same method. Most of those were relaxed by a learned potential and then loosely by DFT, which in a few left the potential's cell as it was.", "In our tests the cohesive energies of 22 transition metals missed by 0.4 eV per atom on average, and a compound carries its elements' errors in proportion.", "The states at the Fermi level are averaged over about 0.1 eV.", "A label such as Sn1 counts that element's sites, in the structure's order.", "The formation energy is relative to hcp Sc (ferromagnetic in r²SCAN, unlike the real metal; the moments lower that metal by about 40 meV per Sc atom), α-Ga and grey Sn.", "Our list of phases has no other structure of this formula, so none was compared.", "r²SCAN puts grey tin, the reference for Sn, about 0.1 eV per atom too far below white tin, the metal (against the real difference in Mehl et al., arXiv:2010.07168). So a metal's formation energy can be about 0.1 eV too high for each Sn atom, as our fit to measured intermetallics also finds, with a wide scatter. That changes its energy above the hull only where elemental Sn is a competing phase."], "structure": {"origin_choice": 2, "cell": {"a": 4.155, "c": 30.686}, "sites": [["Sc", "8e", 0, 0.25, 0.2017], ["Ga", "4a", 0, 0.75, 0.125], ["Sn", "4b", 0, 0.25, 0.375], ["Sn", "8e", 0, 0.25, 0.0349]], "relaxed_in": "r²SCAN", "before_relaxation": {"source": "a calculated one, made by putting other elements into a structure from the Materials Project or the Crystallography Open Database and relaxing it with the learned potential PET-OMat", "space_group": "I4_1/amd", "origin_choice": 2, "cell": {"a": 4.187, "c": 30.73}, "sites": [["Sc", "8e", 0, 0.25, 0.2016], ["Ga", "4a", 0, 0.75, 0.125], ["Sn", "4b", 0, 0.25, 0.375], ["Sn", "8e", 0, 0.25, 0.0355]]}}, "values": {"formation_energy_eV_per_atom": -0.477, "energy_above_hull_meV_per_atom": 34, "cohesive_energy_eV_per_atom": 3.92, "band_gap_eV": 0.0, "states_at_fermi_level_per_eV_per_atom": 0.44, "unenhanced_sommerfeld_coefficient_mJ_per_K2_per_mol_of_atoms": 1.03, "density_g_per_cm3": 6.47, "volume_Å3_per_atom": 22.08, "magnetic_order": "none", "formation_energy_with_spin_orbit_eV_per_atom": -0.476, "band_gap_with_spin_orbit_eV": 0.0, "states_at_fermi_level_with_spin_orbit_per_eV_per_atom": 0.44, "dimensions_of_bonding": 3, "is_polar": false, "nearest_neighbours_Å": {"Ga–Sn": 2.94, "Sc–Sn": 2.97}, "neighbours": {"Sc": "8 Sn (4 at 2.97, 2 at 3.14 and 2 at 3.29 Å), 2 Ga at 3.14 Å and 2 Sc at 3.62 Å", "Ga": "8 Sn (4 at 2.94 and 4 at 3.46 Å) and 4 Sc at 3.14 Å [distorted cuboctahedron]", "Sn1": "4 Ga at 2.94 Å, 4 Sc at 3.14 Å and 4 Sn at 3.46 Å [distorted cuboctahedron]", "Sn2": "6 Sc (4 at 2.97 and 2 at 3.29 Å), 4 Sn (2 at 2.98 and 2 at 3.46 Å) and 2 Ga at 3.46 Å [distorted cuboctahedron]"}, "lowest_mixture_of_other_formulas": [{"formula": "ScSn2", "space_group": "I4_1/amd", "share_of_atoms": 0.75, "formation_energy_eV_per_atom": -0.473, "structure_is_from": "the Materials Project"}, {"formula": "ScGa2", "space_group": "Imma", "share_of_atoms": 0.25, "formation_energy_eV_per_atom": -0.624, "structure_is_from": "the Materials Project"}], "energy_above_that_mixture_meV_per_atom": 34}, "notes_on_the_results": {"notes": ["No lower state came from starting with parallel spins."]}, "run_times": {"relaxation_and_ground_state": ["The learned potential PET-MAD, first guess at the structure, which DFT may not use (12 atoms): 19 s on 4 vCPUs (AMD EPYC).", "r²SCAN single point, 5 runs (12 atoms): from 7 s (144 k-points, light settings) to 19 s (144 k-points, spin-polarised, light settings) on 4 vCPUs (AMD EPYC), summing to 69 s.", "r²SCAN relaxation, 2 runs (12 atoms): 10 s (243 k-points, 6 steps) and 14 s (324 k-points, 4 steps) on 16 vCPUs (AMD EPYC).", "r²SCAN single point with band energies (12 atoms, 200 k-points, bands at 106 k-points): 16 s on 16 vCPUs (Intel Xeon).", "r²SCAN single point with density of states (12 atoms, 81 k-points, 648-point k-mesh for the density of states): 23 s on 4 vCPUs (AMD EPYC).", "r²SCAN+SOC single point with density of states (12 atoms, 81 k-points, 648-point k-mesh for the density of states): 27 s on 16 vCPUs (AMD EPYC).", "Together these used 25 vCPU-minutes."]}}